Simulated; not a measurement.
{"formula": "TaMnCoAl", "space_group": "F-43m", "property": "second-order optical susceptibility", "method": {"name": "r²SCAN perturbation theory to third order, for the electrons at low frequency with the ions held", "program": "The DFT code, with our own scripts for the figures over directions", "known_error": "The error of these figures isn't known, since our tests against measurement counted no such run."}, "notes": ["The response has local fields but no excitons, and keeps r²SCAN's own gap, which is about 0.4 eV on its k-mesh, though a mesh can miss the band edges.", "A direction in square brackets is a lattice vector's.", "The values leave out spin–orbit coupling.", "The remaining notes are on the crystal's structure and ground state.", "r²SCAN puts the magnetic metals Cr, Fe and Co too low in energy beside many of their compounds, so one that has been made can seem unstable, most of all where that element is among its competing phases.", "In an intermetallic compound, boride, carbide or silicide of a transition metal, the gap in r²SCAN can be too wide as well as too narrow."], "caution": "Some of these results are doubtful; see the notes after them.", "structure": {"cell": {"a": 5.898}, "sites": [["Ta", "4a", 0, 0, 0], ["Mn", "4c", 0.25, 0.25, 0.25], ["Co", "4d", 0.75, 0.75, 0.75], ["Al", "4b", 0.5, 0.5, 0.5]], "relaxed_in": "r²SCAN", "starting_structure": "a calculated one from the Open Quantum Materials Database"}, "values": {"powder_d_pm_per_V": null, "largest_d_with_pump_and_harmonic_polarised_alike_pm_per_V": null}, "ground_state": {"method": "r²SCAN", "program": "dft", "energy_above_hull_meV_per_atom": 59, "magnetic_order": "none"}, "notes_on_the_results": {"notes": ["This run failed a check, so its figures are only in these notes, as calculated, and aren't given as values. In r²SCAN the least direct gap is only 0.55 eV, under our limit of 0.7 eV, below which a response of third order depends strongly on the gap, and may not be converged.", "d = χ⁽²⁾/2 in pm/V, with x, y and z along a, b and c: d₁₄ = −135, and symmetry gives the rest.", "Kurtz and Perry's root mean square over orientations, as for a powder, is 114 pm/V. With the pump and its harmonic polarised alike, d reaches 156 pm/V, along [111].", "The electrons' refractive index at low frequency is 5.621. Miller's ratio, the powder's d over the cube of the mean susceptibility of 30.6, is 0.004 pm/V. The run bounds its own numerical error at 0.81 pm/V in an entry of d."]}, "run_times": {"this_property": ["r²SCAN DFPT Raman tensors and χ⁽²⁾ with their ground state (4 atoms, 6×6×6 k-mesh, 10×10×10 k-mesh for the density and further k-points of its own for the field's response): 22 s on 16 vCPUs (AMD EPYC)."]}}